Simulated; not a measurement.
{"material": "amorphous SiO₂/largely crystalline HfO₂ with an oxide layer of 75% Sm and 25% Zr", "family": "dipole layers between amorphous silica and largely crystalline hafnia", "design": {"dopant": "Zr", "codopant": "Sm", "share": 75}, "added_cations_1e14_per_cm2": {"Sm": 5.44, "Zr": 1.81}, "method": "Learned potentials made this structure. NEP89 quenched the two films, and PET-MAD relaxed them, and then, with every mass set to 25 u, melted the middle of the stack at 5000 K, held it at 3200 K for 4.5 ps, cooled it to 1400 K in 9 ps and then to 100 K, and relaxed it. r²SCAN in our DFT code at 500 eV (PAW, Γ point, dipole correction) then relaxed it for up to 12 steps, towards 0.12 eV/Å. Atoms tagged 0 stayed where the potentials put them, and those tagged 2 moved as one body. The undoped stacks' and crystalline oxides' values were calculated beforehand in our DFT code, with the same PAW files. A threshold shift is the vacuum step of a blank, which is the same stack with a layer of HfO₂, less this stack's. The learned potential is poor for open 4f shells, so it melted Y in place of Sm, and only the DFT relaxation tells the two apart. There Sm is trivalent, with its 4f electrons held in the core, so their levels are left out of the gap.", "check_against_measurements": "This method missed its check: for six elements, differences between mean shifts were 0.32 V off, where 0.25 was allowed and predicting no change gives 0.44. That supports a large change's direction, and not its size. The other quantities are unchecked. No measured shift was compared for Sm. No measured shift was compared for Zr.", "limits": "There is no silicon channel, gate metal or fixed charge, and the layer was put at the interface by hand. The potentials have no explicit long-range electrostatics. PET-MAD's energies favour large dipoles more than r²SCAN's do, so it probably exaggerates differences between layers. The slab's free faces can set its gap. The melt's height is fixed by an assumed volume for each oxide, which the added thickness mostly repeats.", "note": "This is one small glass. Its step scatters from glass to glass by 0.6 to 1.2 V, depending on the layer, so only the mean of many is a prediction. A state's shares are as our DFT code divides it among the atoms, and another division would give other shares.", "caution": "Some of these results are doubtful; see the notes after them.", "zero_of_the_shifts": "The blank only adds HfO₂ to HfO₂, which should shift nothing, yet its vacuum step lies 0.26 ± 0.05 V from that of the stack with no layer, for an unknown cause. So the zero of these shifts is unsure by about that much, and those from the blank were mostly more negative than the measured ones.", "threshold_shift_of_all_cells_V": {"mean": -0.406, "standard_error": 0.067, "cells": 128, "mean_from_the_stack_with_no_layer": -0.142}, "r2SCAN": {"vacuum_step_hafnia_less_silica_eV": -0.669, "slab_gap_eV": 4.018, "highest_filled_state_shares": {"O": 0.95, "Si": 0.0, "Hf": 0.04, "Sm": 0.0, "Zr": 0.0}, "lowest_empty_state_shares": {"O": 0.51, "Si": 0.04, "Hf": 0.07, "Sm": 0.3, "Zr": 0.08}, "threshold_shift_V": -0.215, "largest_force_left_eV_per_angstrom": 0.691, "dopants": {"Sm": {"effective_coordination_number": 4.64, "oxygen_bond_angstrom": 2.27, "share_of_its_oxygens_on_Si": 0.28, "share_of_its_oxygens_on_Hf": 0.68}, "Zr": {"effective_coordination_number": 4.82, "oxygen_bond_angstrom": 2.074, "share_of_its_oxygens_on_Si": 0.2, "share_of_its_oxygens_on_Hf": 0.7}}, "Si_O_Si_bridges": 42, "oxygens_on_one_Si": 11, "O_O_bonds": 0}, "structure_from_the_learned_potentials": {"cell_angstrom": [10.5, 10.5, 29.0], "elements": "O Si O O O O Si O O O Si O O Si O O Si Si Si O O Si O O O Si Si O Si O O O Si O O Si Si O O Si O Si O Si O O O O Si Si O O Si O O Si O O Si O O O O O O O Si O O O Si O O O Hf O O O O O Hf O O Hf O O Hf O O O Hf O O O Hf O O O Hf O Hf O O O O O O O O O O O Hf O O Hf Hf Hf O O Hf O O Hf Hf Hf Hf Hf Hf Hf O O O Hf Hf Hf O O O O O O Hf O O O O O Sm O O O O Zr Sm Sm Sm Zr Sm O O O Sm O O", "tags": "010010001011001101110100101100110100100110001000000100100001011101101111112212221112112212212112212111222112122222112122222121222111111121111212111111111111111111111", "positions_angstrom": [[7.891, 5.193, 6.24], [9.311, 2.011, 10.409], [6.822, 0.282, 7.97], [1.609, 0.13, 7.921], [2.054, 1.37, 10.117], [0.536, 1.276, 5.799], [8.693, 3.921, 6.905], [8.406, 7.182, 7.942], [3.098, 9.998, 15.599], [0.491, 7.145, 7.834], [8.837, 4.765, 9.986], [7.838, 1.818, 9.789], [2.058, 3.404, 5.291], [9.74, 7.282, 8.88], [9.772, 6.041, 9.933], [6.912, 8.763, 9.925], [4.563, 2.6, 8.179], [1.224, 6.612, 13.337], [3.896, 6.49, 11.574], [7.46, 4.826, 10.81], [5.439, 8.671, 7.674], [9.54, 8.153, 11.677], [3.94, 5.146, 5.152], [1.858, 6.798, 5.561], [2.213, 3.515, 11.536], [4.308, 0.776, 5.85], [6.34, 4.651, 11.949], [0.374, 7.333, 12.179], [6.03, 9.64, 8.824], [7.02, 7.79, 5.768], [8.42, 7.542, 14.99], [0.981, 7.318, 14.78], [7.302, 1.797, 8.236], [9.764, 8.461, 10.031], [4.41, 7.724, 5.406], [0.564, 7.515, 6.238], [5.822, 9.013, 11.15], [9.622, 7.086, 5.61], [4.414, 2.258, 5.102], [4.983, 2.428, 13.166], [9.496, 1.519, 11.918], [1.221, 1.483, 8.723], [6.127, 2.892, 8.277], [3.434, 6.524, 5.888], [3.312, 6.522, 10.043], [3.928, 3.719, 7.224], [5.436, 10.142, 5.493], [4.317, 1.161, 7.442], [8.194, 6.815, 6.361], [3.628, 3.622, 5.636], [8.135, 2.38, 6.952], [2.8, 6.592, 12.754], [0.884, 2.815, 6.22], [3.536, 6.479, 7.498], [10.186, 1.441, 9.188], [1.424, 10.497, 6.299], [8.848, 4.271, 8.465], [2.868, 0.084, 5.562], [5.616, 8.594, 6.057], [9.717, 3.591, 10.725], [0.703, 9.109, 5.98], [4.83, 5.167, 11.618], [4.284, 3.644, 13.978], [5.002, 10.053, 10.094], [10.112, 3.799, 6.131], [4.058, 2.824, 9.678], [4.331, 6.217, 8.824], [1.507, 2.741, 7.736], [6.236, 3.053, 12.266], [8.234, 7.207, 11.983], [3.095, 2.368, 10.89], [5.792, 5.84, 8.911], [4.45, 3.988, 18.792], [8.776, 6.573, 18.034], [10.147, 0.708, 22.369], [8.4, 10.092, 22.082], [10.165, 0.945, 20.169], [6.648, 9.77, 23.894], [8.398, 7.368, 21.89], [8.395, 2.119, 21.882], [10.179, 5.021, 18.547], [6.646, 0.959, 20.256], [6.481, 9.402, 12.592], [4.896, 8.623, 23.471], [10.12, 6.225, 20.248], [0.949, 1.075, 17.864], [1.396, 8.624, 23.475], [1.396, 4.846, 22.084], [3.138, 1.532, 20.076], [4.896, 10.093, 22.079], [8.396, 3.37, 23.468], [4.787, 6.654, 18.067], [8.397, 4.844, 22.082], [3.099, 6.16, 20.203], [8.345, 7.64, 19.751], [3.148, 2.077, 23.838], [3.151, 7.329, 23.847], [6.64, 5.429, 13.369], [6.647, 5.957, 22.373], [8.503, 3.909, 18.253], [9.881, 10.267, 18.411], [3.018, 8.759, 19.977], [4.894, 4.845, 22.083], [6.643, 7.329, 23.842], [6.646, 2.078, 23.836], [5.466, 7.146, 14.893], [5.766, 1.441, 14.182], [4.893, 7.37, 21.887], [0.038, 9.222, 16.745], [4.894, 2.119, 21.882], [10.143, 2.076, 23.841], [1.396, 10.094, 22.082], [3.146, 0.708, 22.367], [1.393, 7.372, 21.892], [6.615, 8.804, 20.086], [8.413, 2.486, 19.749], [8.398, 8.622, 23.473], [5.079, 5.107, 15.086], [3.145, 9.77, 23.895], [1.393, 2.121, 21.885], [4.895, 3.37, 23.468], [10.148, 9.769, 23.898], [10.144, 7.327, 23.85], [1.43, 7.666, 19.883], [10.146, 5.96, 22.376], [1.291, 2.178, 19.563], [1.395, 3.372, 23.47], [6.648, 0.707, 22.367], [3.145, 5.96, 22.375], [7.1, 7.464, 13.586], [8.228, 9.072, 18.223], [4.884, 9.304, 18.309], [10.249, 8.786, 19.745], [3.153, 5.388, 18.293], [5.033, 2.316, 19.733], [6.62, 10.262, 18.552], [6.646, 4.518, 23.896], [6.737, 6.299, 20.141], [5.696, 1.63, 17.954], [10.326, 5.284, 16.443], [4.939, 7.747, 11.676], [10.146, 4.517, 23.898], [4.819, 7.852, 19.772], [3.144, 4.518, 23.898], [8.374, 1.436, 15.071], [8.351, 1.139, 18.177], [6.225, 4.008, 16.198], [1.373, 6.595, 18.167], [6.57, 4.957, 18.402], [10.251, 3.478, 19.966], [9.303, 9.44, 12.62], [6.415, 10.24, 16.331], [3.376, 5.193, 16.182], [9.959, 7.302, 16.203], [0.547, 3.117, 12.698], [1.28, 0.34, 15.764], [7.979, 0.535, 13.184], [6.704, 1.711, 16.042], [1.47, 4.196, 15.684], [6.691, 3.499, 20.035], [1.592, 3.877, 18.18], [1.117, 2.31, 14.653], [4.702, 8.863, 16.22], [3.973, 1.692, 12.112], [0.852, 5.038, 13.632]]}, "structure_after_r2SCAN": {"cell_angstrom": [10.5, 10.5, 29.0], "elements": "O Si O O O O Si O O O Si O O Si O O Si Si Si O O Si O O O Si Si O Si O O O Si O O Si Si O O Si O Si O Si O O O O Si Si O O Si O O Si O O Si O O O O O O O Si O O O Si O O O Hf O O O O O Hf O O Hf O O Hf O O O Hf O O O Hf O O O Hf O Hf O O O O O O O O O O O Hf O O Hf Hf Hf O O Hf O O Hf Hf Hf Hf Hf Hf Hf O O O Hf Hf Hf O O O O O O Hf O O O O O Sm O O O O Zr Sm Sm Sm Zr Sm O O O Sm O O", "tags": "010010001011001101110100101100110100100110001000000100100001011101101111112212221112112212212112212111222112122222112122222121222111111121111212111111111111111111111", "positions_angstrom": [[7.891, 5.193, 6.24], [9.326, 1.972, 10.37], [6.822, 0.282, 7.97], [1.609, 0.13, 7.921], [2.056, 1.369, 10.113], [0.536, 1.276, 5.799], [8.693, 3.921, 6.905], [8.406, 7.182, 7.942], [3.772, 10.211, 15.208], [0.491, 7.145, 7.834], [8.914, 4.775, 9.959], [7.838, 1.799, 9.783], [2.058, 3.404, 5.291], [9.74, 7.282, 8.88], [9.901, 6.012, 9.874], [6.941, 8.765, 9.901], [4.563, 2.6, 8.179], [1.434, 6.797, 13.243], [3.985, 6.5, 11.506], [7.491, 4.906, 10.645], [5.439, 8.671, 7.674], [9.74, 8.103, 11.592], [3.94, 5.146, 5.152], [1.858, 6.798, 5.561], [2.077, 3.471, 11.589], [4.308, 0.776, 5.85], [6.467, 4.714, 11.84], [0.714, 7.528, 11.986], [6.03, 9.64, 8.824], [7.02, 7.79, 5.768], [8.76, 7.683, 14.958], [1.284, 7.726, 14.554], [7.302, 1.797, 8.236], [9.8, 8.498, 9.975], [4.41, 7.724, 5.406], [0.564, 7.515, 6.238], [5.86, 9.047, 11.126], [9.622, 7.086, 5.61], [4.414, 2.258, 5.102], [5.099, 2.556, 13.117], [9.595, 1.35, 11.809], [1.221, 1.483, 8.723], [6.127, 2.892, 8.277], [3.434, 6.524, 5.888], [3.314, 6.385, 10.026], [3.928, 3.719, 7.224], [5.436, 10.142, 5.493], [4.317, 1.161, 7.442], [8.194, 6.815, 6.361], [3.628, 3.622, 5.636], [8.135, 2.38, 6.952], [3.013, 6.604, 12.772], [0.884, 2.815, 6.22], [3.536, 6.479, 7.498], [10.171, 1.457, 9.11], [1.424, 10.497, 6.299], [8.848, 4.271, 8.465], [2.868, 0.084, 5.562], [5.616, 8.594, 6.057], [9.67, 3.552, 10.73], [0.703, 9.109, 5.98], [4.95, 5.219, 11.609], [4.446, 3.786, 13.96], [5.058, 10.118, 10.098], [10.112, 3.799, 6.131], [3.997, 2.864, 9.662], [4.322, 6.106, 8.797], [1.507, 2.741, 7.736], [6.327, 3.128, 12.152], [8.608, 6.958, 11.869], [3.044, 2.416, 10.914], [5.795, 5.781, 8.842], [4.967, 4.526, 18.55], [9.258, 7.022, 17.859], [10.691, 1.295, 22.104], [8.943, 10.678, 21.817], [10.663, 1.476, 19.892], [7.191, 10.356, 23.629], [8.942, 7.955, 21.625], [8.939, 2.705, 21.618], [10.731, 5.499, 18.386], [7.212, 1.52, 19.976], [6.565, 9.379, 12.548], [5.44, 9.209, 23.206], [10.663, 6.782, 20.012], [1.526, 1.521, 17.621], [1.94, 9.211, 23.21], [1.939, 5.432, 21.82], [3.683, 2.067, 19.832], [5.44, 10.68, 21.814], [8.94, 3.956, 23.204], [5.278, 7.227, 17.78], [8.941, 5.43, 21.817], [3.655, 6.747, 19.947], [8.869, 8.188, 19.528], [3.692, 2.664, 23.573], [3.695, 7.915, 23.582], [6.908, 5.508, 13.198], [7.19, 6.544, 22.108], [9.092, 4.366, 17.973], [10.41, 10.786, 18.146], [3.543, 9.329, 19.652], [5.438, 5.431, 21.818], [7.187, 7.916, 23.577], [7.189, 2.664, 23.571], [5.94, 7.316, 14.669], [5.978, 1.649, 14.138], [5.436, 7.956, 21.622], [0.505, 9.594, 16.561], [5.438, 2.705, 21.617], [10.687, 2.663, 23.576], [1.94, 10.68, 21.817], [3.69, 1.295, 22.102], [1.937, 7.958, 21.627], [7.147, 9.373, 19.856], [8.94, 2.993, 19.481], [8.942, 9.208, 23.208], [5.399, 5.356, 14.837], [3.689, 10.357, 23.63], [1.937, 2.708, 21.62], [5.439, 3.956, 23.203], [10.692, 10.355, 23.633], [10.688, 7.913, 23.586], [1.964, 8.224, 19.621], [10.69, 6.546, 22.111], [1.831, 2.666, 19.325], [1.938, 3.958, 23.206], [7.192, 1.293, 22.102], [3.689, 6.546, 22.11], [7.577, 7.58, 13.43], [8.759, 9.57, 17.989], [5.468, 9.842, 18.027], [10.788, 9.336, 19.501], [3.678, 5.932, 18.057], [5.566, 2.866, 19.47], [7.18, 10.784, 18.31], [7.189, 5.104, 23.631], [7.248, 6.876, 19.896], [6.171, 2.099, 17.684], [10.867, 5.684, 16.306], [4.924, 7.808, 11.499], [10.69, 5.103, 23.633], [5.343, 8.412, 19.513], [3.688, 5.104, 23.633], [8.743, 2.286, 14.594], [8.873, 1.659, 17.846], [6.635, 4.368, 15.943], [1.871, 7.087, 17.94], [7.153, 5.535, 18.078], [10.777, 3.98, 19.77], [9.19, 9.199, 12.688], [7.168, 10.724, 15.984], [3.814, 5.618, 15.994], [10.396, 7.66, 16.067], [0.316, 3.257, 12.873], [1.898, 0.495, 15.481], [8.076, 0.602, 13.269], [7.202, 2.265, 15.844], [1.976, 4.376, 15.582], [7.241, 4.036, 19.734], [2.144, 4.359, 18.045], [1.466, 2.471, 14.551], [5.419, 9.182, 15.932], [4.037, 1.817, 12.11], [0.927, 5.292, 13.615]]}, "notes_on_the_results": {"known_limit": "Where our DFT code holds a lanthanide's 4f shell in the core, it uses pslibrary's PAW files with an added f projector. That projector was set by agreement with VASP, so a repeat in VASP isn't wholly independent. "}, "run_times": ["melt and quench of 2 cells with the learned potential PET-MAD, 64 runs (165 atoms): 2,221 to 6,675 s each on 4 vCPUs (AMD EPYC, Intel Xeon).", "r²SCAN relaxation in our DFT code, 128 runs (165 atoms): 161 to 1,222 s each on 16 vCPUs (AMD EPYC, Intel Xeon).", "HSE06 single point in our DFT code, 4 runs (165 atoms): 526 to 1,057 s each on 16 vCPUs (AMD EPYC, Intel Xeon)."]}